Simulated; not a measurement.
{"formula": "BiScS2", "space_group": "R-3m", "property": "phonon spectrum", "method": {"name": "harmonic phonons by finite displacements in r²SCAN", "program": "Our DFT code for the forces and phonopy 4.13 for the interpolation, with our own scripts for the force constants and sums", "known_error": "In our tests of r²SCAN, 11 of 136 crystals with a measured structure had an imaginary mode, and in 7 crystals whose lowest mode was at 20i to 73i cm⁻¹, VASP's lay within 9 cm⁻¹ of it."}, "notes": ["The force constants are from frozen waves at 8 distinct wavevectors, on a superlattice that is at least 14 Å across.", "The electrons are smeared by 0.15 eV, which weakens any anomaly that comes from the Fermi surface.", "The zone's boundary is listed only where a wave doubles the cell.", "In a metal an imaginary mode can depend on the functional: in our test on a compound without moments, one of about 70i cm⁻¹ in r²SCAN was a real 75 in PBEsol.", "The k-points can move a metal's low modes far: in our tests a denser mesh raised one by half in one metal, and made a large imaginary one real in another.", "The dispersion's lines are in the reciprocal axes of the conventional cell, and run from Γ up to the wave that doubles the primitive cell. A point with * is interpolated, which is least sure for the lowest branches, and can make a real mode imaginary.", "A negative frequency is an imaginary one.", "Wavevectors q are in the reciprocal axes of the conventional cell.", "The vibrations are calculated without spin–orbit coupling, which can shift them with such heavy atoms."], "caution": "Some of these results are doubtful; see the notes after them.", "values": {"has_imaginary_modes": true, "most_imaginary_frequency_cm-1": -53, "most_imaginary_at": "q = (1/2, 0, 1/2)", "highest_frequency_cm-1": 376, "optical_frequencies_at_gamma_cm-1": [43, 43, 100, 208, 208, 247, 247, 324, 344], "frequencies_at_zone_boundary_cm-1": {"q = (1/2, 0, 1/2)": [-53, -18, 74, 118, 125, 218, 234, 245, 250, 277, 291, 357], "q = (0, 1/2, 1)": [-53, -26, 56, 115, 126, 216, 233, 251, 275, 278, 305, 311], "q = (0, 0, 3/2)": [26, 26, 26, 26, 88, 156, 210, 210, 247, 247, 336, 376]}, "dispersion_cm-1": {"(ζ, 0, 0)": {"ζ = 0": [0, 0, 0, 43, 43, 100, 208, 208, 247, 247, 324, 344], "ζ = 3/8*": [-38, 27, 57, 114, 121, 214, 218, 242, 252, 272, 309, 351], "ζ = 1/2*": [-53, -20, 70, 117, 125, 218, 233, 251, 253, 277, 291, 350], "ζ = 3/4": [25, 46, 59, 90, 137, 163, 214, 245, 251, 278, 319, 348], "ζ = 9/8*": [31, 38, 59, 63, 97, 141, 209, 224, 248, 275, 320, 360], "ζ = 3/2": [-53, -26, 56, 115, 126, 216, 233, 251, 275, 278, 305, 311]}, "(ζ, ζ, 0)": {"ζ = 0": [0, 0, 0, 43, 43, 100, 208, 208, 247, 247, 324, 344], "ζ = 1/6*": [32, 36, 40, 103, 131, 169, 221, 235, 266, 279, 312, 340], "ζ = 1/4": [-23, 26, 60, 112, 165, 209, 232, 244, 265, 285, 291, 341], "ζ = 1/3*": [-11, -5, 64, 108, 200, 202, 232, 263, 263, 275, 293, 331], "ζ = 1/2": [-53, -26, 56, 115, 126, 216, 233, 251, 275, 278, 305, 311]}, "(0, 0, ζ)": {"ζ = 0": [0, 0, 0, 43, 43, 100, 208, 208, 247, 247, 324, 344], "ζ = 3/8*": [6, 6, 35, 41, 41, 113, 208, 208, 247, 247, 320, 353], "ζ = 3/4*": [13, 13, 37, 37, 63, 137, 209, 209, 247, 247, 322, 366], "ζ = 9/8*": [19, 19, 32, 32, 82, 152, 209, 209, 247, 247, 331, 374], "ζ = 3/2": [26, 26, 26, 26, 88, 156, 210, 210, 247, 247, 336, 376]}}, "density_of_states": {"bin_width_cm-1": 20, "percent_of_modes": [2, 7, 6, 5, 1, 6, 6, 2, 2, 2, 8, 7, 9, 11, 6, 5, 5, 4, 0], "percent_imaginary": 6.8}, "mean_frequency_cm-1": null, "zero_point_energy_meV_per_atom": null, "vibrational_entropy_J_per_K_mol_atoms": null, "isochoric_heat_capacity_J_per_K_mol_atoms": null}, "structure": {"cell": {"a": 3.682, "c": 25.255}, "sites": [["Bi", "3a", 0, 0, 0], ["Sc", "3b", 0, 0, 0.5], ["S", "6c", 0, 0, 0.1101]], "relaxed_in": "r²SCAN", "starting_structure": "a calculated one from the Alexandria database"}, "ground_state": {"method": "r²SCAN", "program": "our DFT code", "energy_above_hull_meV_per_atom": 50, "magnetic_order": "none"}, "notes_on_the_results": {"notes": ["The imaginary modes weren't calculated again with more k-points, although too few can make one where the bands are steep.", "There are imaginary modes at 4 of the 8 wavevectors that were calculated. The lowest calculated mode is 53i cm⁻¹ at q = (1/2, 0, 1/2). It has 100% of its kinetic energy on Bi, and moves the atoms mostly perpendicular to c. Bi moves furthest. So the crystal, as calculated, would distort at 0 K, unless zero-point motion prevents it. Heat can make such a structure stable, which harmonic phonons can't show.", "The sums over the modes don't count as values, since they need every mode to be real. With every imaginary mode, which is 6.8% of all, taken as a real one of the same size, the sums over the zone give a mean frequency of 183 cm⁻¹, a zero-point energy of 34.0 meV per atom, and at 298 K an entropy of 36.7 and a heat capacity of 23.0 J/(K·mol of atoms)."]}, "run_times": {"this_property": ["Our DFT code, r²SCAN single point (4 atoms, 2,048 k-points): 23 s on 4 vCPUs (Intel Xeon).", "Our DFT code, r²SCAN single point, 33 runs: from 26 s (4 atoms, 2,048 k-points) to 4.0 min (16 atoms, 512 k-points) on 16 vCPUs, summing to 45 min.", "phonopy, phonon spectrum and thermal properties from given force constants (4 atoms): 1 s on 4 vCPUs (AMD EPYC).", "phonopy, phonon density of states from given force constants (4 atoms): 2 s on 4 vCPUs (AMD EPYC).", "phonopy, phonon dispersion from given force constants (4 atoms): 1 s on 4 vCPUs (AMD EPYC).", "Together these used 12 vCPU-hours."]}}